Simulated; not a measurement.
{"formula": "Li4MnO4", "space_group": "P-1", "property": "magnetic ground state among collinear orders", "method": {"name": "r²SCAN+U (U = 1.7 eV on Mn)", "program": "dft", "known_error": "On oxides and halides with a U in our tests, it told rightly whether a magnet has a net moment or is an antiferromagnet in 158 of 184, missed measured ordered moments by 0.3 μB on average, and gave an order to 10 of 11 that really have none. Its competing phases and elements may have used any of our builds. Put on one zero, their energies agreed within 0.13 meV per atom in nine of ten, but about one magnetic run in fifty ended in another state."}, "notes": ["The moments are spins alone, and a site's is that within a sphere whose radius is about 0.4 of its atom's shortest bond.", "In our tests on oxides, the gap in r²SCAN with a U missed measured ones by 0.5 eV on average, and was about as often too wide as too narrow."], "caution": "Some of these results are doubtful; see the notes after them.", "structure": {"cell": {"a": 4.878, "b": 5.112, "c": 7.586, "alpha": 81.67, "beta": 73.75, "gamma": 63.5}, "sites": [["Li", "2i", 0.2577, -0.0304, 0.4339], ["Li", "2i", 0.2466, 0.2754, 0.0409], ["Li", "2i", 0.4142, 0.5874, 0.2016], ["Li", "2i", 0.2348, 0.4765, 0.5386], ["Mn", "2i", 0.1663, 0.9965, 0.8024], ["O", "2i", -0.0015, 1.2492, 0.625], ["O", "2i", 0.1479, 0.7175, 1.0055], ["O", "2i", 0.6302, 0.2931, 0.3611], ["O", "2i", 0.5057, -0.0603, 0.1877]], "relaxed_in": "r²SCAN+U (U = 1.7 eV on Mn)", "starting_structure": "a guess, made by putting other elements into a known structure and scaling its cell"}, "values": {"magnetic_order": "ferromagnetic", "kind_of_order_is_decided_in_this_method": false, "net_moment_μB_per_formula_unit": 3.0, "magnetisation_T": 0.43, "site_moments_μB": {"Mn": 2.48}, "list_of_orders": [{"order": "spins opposed in none of the Mn–Mn pairs at 2.98 Å, none at 4.83 Å, none at 4.88 Å and all at 5.11 Å", "energy_meV_per_magnetic_atom": -0.2}, {"order": "parallel spins", "energy_meV_per_magnetic_atom": 0}, {"order": "spins opposed in none of the Mn–Mn pairs at 2.98 Å, all at 4.83 Å, none at 4.88 Å and none at 5.11 Å", "energy_meV_per_magnetic_atom": 0.2}, {"order": "spins opposed in none of the Mn–Mn pairs at 2.98 Å, all at 4.83 Å, none at 4.88 Å and all at 5.11 Å", "energy_meV_per_magnetic_atom": 0.8}, {"order": "spins opposed in all of the Mn–Mn pairs at 2.98 Å, none at 4.83 Å, none at 4.88 Å and all at 5.11 Å", "energy_meV_per_magnetic_atom": 2.2}]}, "ground_state": {"method": "r²SCAN+U", "program": "dft", "energy_above_hull_meV_per_atom": 116}, "notes_on_the_results": {"notes": ["By their coarse meshes of k-points, the list's energies can be several meV off.", "The crystal's relaxation moved far from the starting structure.", "The magnetic order is undecided, since the lowest states are too close to rank with confidence. One of them has opposed spins and no net moment, and the values are for another.", "No state is clearly lower than this one, of those found from 23 collinear starts. The list's distances and energies, per Mn, are from rougher runs with fewer k-points, on the structure relaxed from parallel spins. With the full k-points, and relaxed only where that promised a gain, the best other state lies 0.2 meV per Mn lower. That is so slight that parallel spins are shown by convention. The gap depends on the order: in r²SCAN+U and on the same k-points, another state, with opposed spins and no net moment, has a gap that is 0.16 eV wider. In the rougher runs, an opposed order at +1.7 meV per Mn has a gap in r²SCAN+U that is 0.56 eV wider than parallel spins'. The list leaves out further states, from +1.6 up."]}}